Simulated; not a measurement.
{"material": "amorphous Ag₅Se₉₅", "family": "infrared chalcogenide glasses", "design": {"base": "Se", "second": "Ag", "second_percent": 5, "third": null, "third_percent": 0, "fourth": null, "fourth_percent": 0}, "nominal_atomic_percent": {"Ag": 5.0, "Se": 95.0}, "method": "One cell of this glass, which learned potentials quenched from the melt and DFT then relaxed. One cell's values scatter about the glass's. The melts were cooled under a load, which was chosen to bring six trial glasses near their measured densities. So fast a quench leaves more disorder than a real glass has, and the composition may really crystallise or unmix. VASP then calculated the cells in r²SCAN+rVV10 at one k-point, without spin. A cell counts as relaxed if no force is over 0.15 eV/Å. A learned potential proposes how the ions follow a strain or a field, and directions in which it slides are pinned. That can leave one cell's modulus a fifth too high. The moduli are Voigt's averages, an upper bound. Neighbours are counted within 0.4 Å of the sum of their covalent radii but not across four-membered rings, and their means are over the atoms. The mean bond length averages each kind of bond's median. The formation energy is from the elements' crystals and molecules, whose runs had their own cutoff and k-meshes, with no correction. The electrons' responses are plain r²SCAN's. The spectrum is of independent electrons on a finer mesh, with the empty bands raised by HSE06's shift. Tauc's line is fitted where α is 100,000 to 400,000 per cm. The index is at 1550 nm, from that spectrum alone. The index leaves out the defects' absorption, below the Tauc gap or under 0.25 eV in r²SCAN. A nearly gapless cell's index can be a fifth from the others'.", "check_against_measurements": {"summary": "Against measurements on chalcogenide films and glasses, this method's mean error, and its root-mean-square error in a change, were: density 3% low and 4% (32 cases, and 1 with no value); Young's modulus 14% low and 20% (32 cases); index 7% high and 11% (18 cases); dielectric constant κ 4% high and 24% (8 cases, and 2 with no value); Tauc gap 22% low and 29% (27 cases). Over amorphous materials of all sorts, they were 1% high and 2% for 50 bond lengths, and 1% high and 13% for 53 coordination numbers. Between like materials the Tauc gap did no better than predicting no change. There were too few cases to judge dielectric constant κ. No formation energy or thermal conductivity was compared.", "properties": {"density": {"bar": "met", "least_change_taken_as_resolved": "10%"}, "Young's modulus": {"bar": "missed, with an error in a change of 20%, against a bar of 13% and 44% for predicting no change", "least_change_taken_as_resolved": "22%"}, "refractive index": {"bar": "missed, with an error in a change of 11%, against a bar of 3.5% and 22% for predicting no change", "least_change_taken_as_resolved": "13%"}, "mean bond length": {"bar": "missed, with an error in a change of 2.7% among films, against a bar of 2% and 22% for predicting no change", "least_change_taken_as_resolved": "4%"}, "mean coordination number": {"bar": "missed, with an error in a change of 13% (15% among films), against a bar of 10% and 69% for predicting no change", "least_change_taken_as_resolved": "17%"}}, "failed": {"Tauc gap, between like materials": "an error in a change of 29%, against a bar of 9% and 24% for predicting no change"}}, "atoms_in_the_cell": {"Ag": 4, "Se": 94}, "density_g_per_cm3": 4.367, "youngs_modulus_gpa": 13.203, "mean_coordination": 2.245, "mean_bond_length_angstrom": 2.425, "formation_energy_ev_per_atom": 0.091, "bulk_modulus_gpa": 11.137, "shear_modulus_gpa": 5.069, "failures": [], "structure_from_the_learned_potential": {"cubic_cell_side_angstrom": 14.06, "positions_angstrom": {"Ag": [[3.162, 2.321, 2.117], [2.55, 12.776, 4.011], [13.085, 6.604, 9.148], [1.825, 7.652, 9.817]], "Se": [[4.786, 2.058, 12.176], [3.236, 5.872, 4.132], [11.503, 12.688, 9.654], [13.891, 9.166, 6.76], [6.887, 10.187, 9.225], [2.066, 4.416, 7.238], [8.596, 11.96, 3.183], [0.148, 11.166, 3.556], [4.226, 6.092, 13.216], [0.119, 6.967, 11.652], [10.237, 4.125, 7.717], [0.556, 2.108, 3.421], [4.374, 0.43, 7.074], [2.53, 4.534, 10.382], [11.298, 2.497, 11.673], [0.664, 11.311, 8.431], [13.414, 5.218, 13.978], [11.748, 4.646, 3.256], [11.586, 11.262, 5.375], [4.462, 13.808, 12.174], [9.798, 8.631, 2.23], [4.757, 0.614, 4.681], [6.662, 1.451, 0.521], [13.765, 13.542, 5.878], [9.664, 12.297, 6.368], [6.369, 3.368, 7.07], [2.243, 9.436, 13.249], [7.074, 0.321, 5.383], [8.841, 0.557, 9.405], [3.224, 9.914, 9.737], [3.225, 2.34, 10.305], [13.412, 4.103, 9.818], [11.854, 5.375, 6.561], [8.116, 8.195, 12.469], [6.767, 5.669, 7.276], [2.521, 11.379, 6.277], [6.196, 2.865, 9.36], [8.07, 6.557, 10.79], [4.505, 9.34, 4.9], [0.13, 3.162, 7.823], [5.328, 9.088, 10.538], [1.836, 13.31, 9.294], [13.61, 13.856, 12.175], [13.232, 7.691, 3.051], [12.274, 3.55, 1.265], [7.909, 13.396, 11.153], [9.426, 5.116, 3.406], [1.293, 13.06, 1.602], [9.777, 11.517, 8.525], [8.025, 8.601, 7.804], [5.55, 9.474, 0.297], [4.26, 3.651, 4.101], [0.295, 1.701, 13.298], [2.912, 4.544, 0.349], [1.109, 7.281, 7.332], [3.917, 10.61, 1.555], [13.559, 0.274, 2.443], [2.568, 11.123, 11.682], [11.543, 2.06, 5.124], [10.378, 6.081, 10.516], [5.587, 7.178, 0.784], [0.08, 0.532, 9.994], [4.26, 6.19, 9.956], [10.949, 4.742, 12.355], [4.94, 11.249, 3.577], [1.149, 5.757, 1.354], [12.163, 0.698, 7.002], [2.269, 0.811, 0.156], [5.727, 13.001, 10.37], [8.382, 0.247, 3.512], [10.77, 7.406, 6.141], [10.996, 10.526, 12.859], [6.472, 8.145, 4.366], [11.917, 8.516, 1.235], [5.081, 0.352, 1.845], [1.007, 9.106, 2.884], [4.506, 12.167, 7.222], [10.722, 0.138, 0.484], [14.038, 8.913, 12.953], [1.343, 4.823, 4.938], [7.94, 9.477, 5.624], [11.827, 8.669, 7.852], [9.477, 2.696, 5.96], [8.436, 2.788, 10.041], [4.623, 6.541, 7.627], [9.184, 10.039, 11.444], [1.474, 1.027, 5.413], [9.815, 12.019, 0.246], [9.602, 1.58, 13.088], [6.516, 3.771, 1.07], [10.927, 11.657, 3.078], [8.944, 6.519, 1.608], [13.08, 11.018, 10.19], [6.516, 3.878, 3.388]]}}, "structure_relaxed_by_dft": {"cubic_cell_side_angstrom": 14.401, "positions_angstrom": {"Ag": [[3.24, 2.228, 2.389], [2.361, 12.769, 4.143], [13.604, 6.699, 9.204], [1.969, 7.866, 10.041]], "Se": [[4.807, 2.127, 12.311], [3.344, 5.921, 4.362], [11.753, 12.895, 9.907], [0.047, 9.318, 6.741], [7.069, 10.478, 9.45], [2.095, 4.461, 7.377], [8.805, 12.287, 3.403], [0.104, 11.444, 3.525], [4.233, 6.242, 13.651], [0.152, 6.98, 11.698], [10.475, 4.343, 7.932], [0.671, 2.006, 3.612], [4.528, 0.338, 7.214], [2.649, 4.701, 10.602], [11.554, 2.588, 12.094], [0.637, 11.695, 8.705], [13.808, 5.368, 0.16], [12.0, 4.839, 3.366], [11.835, 11.505, 5.54], [4.544, 14.206, 12.331], [10.003, 8.794, 2.346], [4.944, 0.545, 4.846], [6.732, 1.476, 0.6], [13.889, 13.745, 5.887], [9.903, 12.385, 6.646], [6.476, 3.539, 7.322], [2.103, 9.551, 13.39], [7.302, 0.499, 5.5], [9.033, 0.459, 9.536], [3.31, 10.156, 9.967], [3.447, 2.546, 10.341], [13.781, 4.206, 9.952], [12.098, 5.624, 6.844], [8.503, 8.526, 12.772], [6.824, 5.859, 7.503], [2.539, 11.663, 6.561], [6.469, 2.933, 9.596], [8.533, 6.901, 11.095], [4.496, 9.526, 4.931], [0.111, 3.284, 7.96], [5.457, 9.38, 10.731], [1.776, 13.739, 9.397], [14.049, 14.34, 12.421], [13.458, 7.91, 3.162], [12.717, 3.695, 1.44], [8.05, 13.651, 11.267], [9.665, 5.202, 3.434], [1.473, 13.556, 1.522], [10.15, 11.535, 8.801], [8.126, 8.902, 8.001], [5.484, 9.676, 0.244], [4.429, 3.71, 4.233], [0.473, 1.822, 13.53], [3.06, 4.725, 0.609], [1.265, 7.461, 7.509], [3.771, 10.712, 1.486], [14.022, 0.297, 2.399], [2.558, 11.292, 11.929], [11.814, 2.177, 5.364], [10.773, 6.154, 10.944], [5.653, 7.408, 0.774], [0.04, 0.61, 10.194], [4.366, 6.351, 10.211], [11.247, 4.82, 12.823], [4.728, 11.434, 3.53], [1.242, 5.897, 1.557], [12.466, 0.652, 7.116], [2.436, 0.964, 0.169], [5.812, 13.393, 10.535], [8.571, 0.266, 3.623], [11.138, 7.748, 6.392], [11.284, 10.973, 13.246], [6.533, 8.441, 4.521], [12.106, 8.658, 1.339], [5.197, 0.336, 1.929], [0.877, 9.327, 2.882], [4.597, 12.393, 7.331], [10.992, 0.2, 0.493], [14.268, 8.909, 13.018], [1.413, 4.883, 5.069], [7.971, 9.791, 5.825], [12.396, 8.986, 7.935], [9.751, 2.841, 6.173], [8.741, 2.712, 10.17], [4.676, 6.711, 7.871], [9.473, 10.492, 11.835], [1.544, 0.734, 5.46], [10.143, 12.419, 0.361], [9.828, 1.472, 13.265], [6.461, 3.772, 1.074], [11.116, 11.999, 3.257], [9.124, 6.705, 1.711], [13.447, 11.359, 10.486], [6.624, 3.978, 3.406]]}}, "run_times": ["melt and quench on the learned potential PET-MAD-S 1.6, 6 runs (97 to 101 atoms): 6,574 to 6,935 s each on 4 vCPUs (AMD EPYC).", "r²SCAN+rVV10 relaxation in VASP, 6 runs (97 to 101 atoms): 639 to 2,932 s each on 16 vCPUs (AMD EPYC, Intel Xeon).", "a step, with no result, 4 runs: 59 to 132 s each on 16 vCPUs (Intel Xeon).", "r²SCAN+rVV10 elastic constants in VASP, 6 runs (97 to 101 atoms): 693 to 1,993 s each on 16 vCPUs (AMD EPYC, Intel Xeon).", "HSE06 levels in VASP, 4 runs (97 to 101 atoms): 177 to 238 s each on 16 vCPUs (Intel Xeon).", "r²SCAN optical spectrum in VASP, 4 runs (97 to 101 atoms): 424 to 930 s each on 16 vCPUs (AMD EPYC, Intel Xeon)."]}